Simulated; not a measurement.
{"series": "A radical breaks one of a surface atom's bonds (the etchant: H; the surface: Si₀.₅Ge₀.₅(100)-(2×1), with one F on each dimer atom; the site: 4; the atom's end groups at first: F; the atom that the radical attacks: the reacting one; the kind of bond: one to the solid; the earlier steps' gas: F₂)", "what_changes": "the number of earlier steps on that atom, and where an atom has unlike bonds the one that breaks", "about": "These values are gathered from the members' own records, and the series may have further members that aren't given here. A pair of members is compared in the methods that have both. The methods disagree on it if two put it in opposite orders, each by more than any stated margin, and it's otherwise too close to tell if one is within that margin. Signs are counted likewise. A percentage is null where the mean size is within the margin. Agreement between methods doesn't show that they're right.", "quantities": [{"quantity": "the largest rise on the whole way from the reactants to the products, any desorption included, in eV", "methods_and_checks": [{"for": ["0, (*Ge)₂(*GeF)SiF, bond to *GeF (a dimer bond)", "2, (*Ge)SiF₃, bond to *Ge (a back bond)"], "about": "Plane-wave PAW DFT on slabs in the DFT code, with no zero-point terms. A learned potential proposed the structures, r²SCAN+rVV10 converged them, and any other method is a single point on those. For five abstractions of H from silanes and germane by H or Br atoms in the gas, whose measured activation energies are 0.03 to 0.22 eV, r²SCAN+rVV10 and HSE06-D3(BJ) gave no barrier, and CCSD(T) on r²SCAN+rVV10's paths was 67% too low, so all missed our mark. The highest step of one atom's removal didn't predict the measured activation energies of eight whole etches of Si and SiO₂, and missed our mark. Three of those, all by halogens or their atoms, had a stage for which no path to a stable product was found, and the other five were off by 0.8 eV on average (about 80%). RPBE has no dispersion term, so can put a state that dispersion binds, as it does a large adsorbed molecule, far too high. The methods' agreement is therefore also counted without it. A value “on a cluster” is a hybrid's on the slab, corrected to the named method on a cluster that is cut from it, and so isn't independent of that hybrid's."}, {"for": ["1, (*Ge)₂SiF₂, bond to *Ge (a back bond)"], "about": "Plane-wave PAW DFT on slabs in the DFT code, with no zero-point terms. A learned potential proposed the structures, r²SCAN+rVV10 converged them, and any other method is a single point on those. For five abstractions of H from silanes and germane by H or Br atoms in the gas, whose measured activation energies are 0.03 to 0.22 eV, r²SCAN+rVV10 and HSE06-D3(BJ) gave no barrier, and CCSD(T) on r²SCAN+rVV10's paths was 67% too low, so all missed our mark. The highest step of one atom's removal didn't predict the measured activation energies of eight whole etches of Si and SiO₂, and missed our mark. Three of those, all by halogens or their atoms, had a stage for which no path to a stable product was found, and the other five were off by 0.8 eV on average (about 80%). RPBE has no dispersion term, so can put a state that dispersion binds, as it does a large adsorbed molecule, far too high. The methods' agreement is therefore also counted without it."}], "members": [{"member": "0, (*Ge)₂(*GeF)SiF, bond to *GeF (a dimer bond)", "note": "No saddle was found. Its own record lists a doubt. A search for the etchant's first reaction there has a record of its own. Its path was found by leading the etchant in along one line, and a free one may react elsewhere first.", "r²SCAN+rVV10": 0.0}, {"member": "1, (*Ge)₂SiF₂, bond to *Ge (a back bond)", "note": "No saddle was found. Its own record lists a doubt. Its path was found by leading the etchant in along one line, and a free one may react elsewhere first.", "r²SCAN+rVV10": 0.0}, {"member": "2, (*Ge)SiF₃, bond to *Ge (a back bond)", "note": "A path with no barrier was found. The rise from the adsorbed complex is unknown. Earlier steps left its group in a pit, and the value includes the relief of any strain there. Its path was found by leading the etchant in along one line, and a free one may react elsewhere first."}]}, {"quantity": "the reaction energy, in eV", "methods_and_checks": [{"for": ["0, (*Ge)₂(*GeF)SiF, bond to *GeF (a dimer bond)", "2, (*Ge)SiF₃, bond to *Ge (a back bond)"], "about": "Plane-wave PAW DFT on slabs in the DFT code, with no zero-point terms. A learned potential proposed the structures, r²SCAN+rVV10 converged them, and any other method is a single point on those. For five abstractions of H from silanes and germane by H or Br atoms in the gas, whose measured activation energies are 0.03 to 0.22 eV, r²SCAN+rVV10 and HSE06-D3(BJ) gave no barrier, and CCSD(T) on r²SCAN+rVV10's paths was 67% too low, so all missed our mark. The highest step of one atom's removal didn't predict the measured activation energies of eight whole etches of Si and SiO₂, and missed our mark. Three of those, all by halogens or their atoms, had a stage for which no path to a stable product was found, and the other five were off by 0.8 eV on average (about 80%). RPBE has no dispersion term, so can put a state that dispersion binds, as it does a large adsorbed molecule, far too high. The methods' agreement is therefore also counted without it. A value “on a cluster” is a hybrid's on the slab, corrected to the named method on a cluster that is cut from it, and so isn't independent of that hybrid's."}, {"for": ["1, (*Ge)₂SiF₂, bond to *Ge (a back bond)"], "about": "Plane-wave PAW DFT on slabs in the DFT code, with no zero-point terms. A learned potential proposed the structures, r²SCAN+rVV10 converged them, and any other method is a single point on those. For five abstractions of H from silanes and germane by H or Br atoms in the gas, whose measured activation energies are 0.03 to 0.22 eV, r²SCAN+rVV10 and HSE06-D3(BJ) gave no barrier, and CCSD(T) on r²SCAN+rVV10's paths was 67% too low, so all missed our mark. The highest step of one atom's removal didn't predict the measured activation energies of eight whole etches of Si and SiO₂, and missed our mark. Three of those, all by halogens or their atoms, had a stage for which no path to a stable product was found, and the other five were off by 0.8 eV on average (about 80%). RPBE has no dispersion term, so can put a state that dispersion binds, as it does a large adsorbed molecule, far too high. The methods' agreement is therefore also counted without it."}], "members": [{"member": "0, (*Ge)₂(*GeF)SiF, bond to *GeF (a dimer bond)", "note": "Its own record lists a doubt. A search for the etchant's first reaction there has a record of its own.", "r²SCAN+rVV10": -1.86, "HSE06-D3(BJ)": -1.71, "rev-vdW-DF2": -1.95, "RPBE": -1.51, "ωB97M-V on a cluster": -1.87}, {"member": "1, (*Ge)₂SiF₂, bond to *Ge (a back bond)", "note": "Its own record lists a doubt. It's to the lowest product found. The path's own is -1.47 eV in r²SCAN+rVV10.", "r²SCAN+rVV10": -1.54, "HSE06-D3(BJ)": -1.44, "RPBE": -1.61}, {"member": "2, (*Ge)SiF₃, bond to *Ge (a back bond)", "note": "Its own record lists a doubt. Earlier steps left its group in a pit, and the value includes the relief of any strain there.", "r²SCAN+rVV10": -1.56, "HSE06-D3(BJ)": -1.59, "rev-vdW-DF2": -1.9, "RPBE": -2.61}]}]}